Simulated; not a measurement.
{"formula": "CsAcS2", "space_group": "R-3m", "property": "Bader charges", "method": {"name": "r²SCAN+rVV10, with Bader's analysis of the density", "program": "our DFT code", "known_error": "In our tests on over 100 crystals, our DFT code's and VASP's mean charges of an element differed by 0.01 e in the median, and by about 0.3 e at most, in perchlorates, where our DFT code's match a calculation with all the electrons."}, "notes": ["A Bader charge is not an oxidation state: in a salt it's usually smaller, and in an alloy it also counts how the atoms share the space.", "Our own script averages the atoms' charges, and gives any maximum of the density on a bond between two like atoms of a non-metal or metalloid to those atoms.", "The values leave out spin–orbit coupling.", "The remaining notes are on the crystal's structure and ground state.", "The gap in r²SCAN+rVV10 is typically 20 to 30% too narrow, by our tests."], "values": {"mean_charges_e": {"Cs": 0.79, "Ac": 2.07, "S": -1.43}, "mean_basin_volumes_Å3": {"Cs": 39.1, "Ac": 25.5, "S": 36.9}}, "structure": {"cell": {"a": 4.453, "c": 24.172}, "sites": [["Cs", "3a", 0, 0, 0], ["Ac", "3b", 0, 0, 0.5], ["S", "6c", 0, 0, 0.2316]], "relaxed_in": "r²SCAN+rVV10", "starting_structure": "a calculated one from the Open Quantum Materials Database"}, "ground_state": {"method": "r²SCAN+rVV10", "program": "our DFT code", "energy_above_hull_meV_per_atom": 0, "magnetic_order": "none"}, "run_times": {"this_property": ["Our DFT code, r²SCAN+rVV10 single point with Bader charges (4 atoms, 338 k-points): 16 s on 4 vCPUs (Intel Xeon)."]}}